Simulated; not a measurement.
{"material": "PdGa₅ on AlP(001)", "family": "metallic compounds on III–V and II–VI semiconductors", "design": {"semiconductor": "AlP", "face": "(001)", "contact": "PdGa5"}, "name": "PdGa₅ on AlP(001)", "semiconductor": "AlP", "semiconductor_face": "(001)", "contact": "PdGa5", "contact_structure": "relaxed from COD 1522867", "contact_space_group": "I4/mcm", "spin": "none, so any magnetic order is left out", "terminating_element": null, "segregated_element": null, "method": "Periodic cells of alternating semiconductor and contact, each with two interfaces and its own orientation of the contact, which takes the strain. The learned potential PET-MAD chose each cell's endings and arrangement. Our DFT code then relaxed all but the semiconductor's middle in r²SCAN (PAW, 480 eV). A barrier joins r²SCAN's Fermi level to the bulk's HSE06 band edges through the electrostatic potential in that middle, with spin–orbit coupling in the valence edge. It and the interface energy are means of the cell's two interfaces. The interface energy is against the bulk semiconductor and the strained contact, whose strain energy is the learned potential's, at the chemical potentials given, which are in the middle of any range that is left free, and against the pure element for any added atoms. That with no reservoir has each cell at the potentials that favour it least, of those that the two crystals allow. A relaxation has settled once its forces are under 0.12 eV/Å and the next step promises under 0.03 eV, or once they are under 0.35 eV/Å and two steps have gained under 0.03 eV.", "check_against_measurements": {"summary": "This method failed its comparison with measurements on such contacts. Against 47 published barriers of cleanly laid contacts on III–V crystals, nearly all pure metals and two on an antimony-covered face, it was 0.30 eV off (root mean square), and 0.19 eV too low on average. The difference between two contacts on one crystal was 0.22 eV off, which is worse than the 0.17 eV of predicting none, though the difference between two semiconductors under one metal did beat that. These compounds, the ordered alloys and interface energies are unchecked. So these values are this method's, and aren't known to be a real contact's.", "properties": {}}, "notes": ["with one cell, the barrier is that of the arrangement found, and another search could give a different one", "every interface is clean and at 0 K; the search lets the outer 3 to 4 Å of each crystal mix, which for a reactive metal can take up most or all of the contact, as that may be only 11 Å thick", "the search is short and can miss the lowest arrangement, and the barriers have no image lowering or band bending", "the k-mesh is shifted to leave out the zone's centre, so states at a band's very edge aren't sampled; a negative barrier means that the Fermi level lies in the band, and its size is rough", "VASP supplied the band edges' small steps from the k-mesh to the true extrema, and the spin–orbit shift"], "caution": "Some of these results are doubtful; see the notes after them.", "electron_barrier_eV": 0.76, "hole_barrier_eV": 1.5, "hse06_band_gap_eV": 2.26, "interface_energy_J_per_m2": 0.51, "interface_energy_with_no_reservoir_J_per_m2": 1.05, "values_are": "means over the cells", "cells_without_a_result": 0, "barrier_standard_error_eV": 0.14, "barrier_standard_error_is": "from the 0.14 eV by which such a contact's cells usually scatter", "chemical_potentials_against_the_elements_eV": {"Al": -0.75, "P": -0.75, "Pd": -0.66, "Ga": -0.13}, "cells": [{"contact_face": "(001)", "contact_strains_percent": [-5.0, -5.0], "area_angstrom2": 74.9, "formula": "Al40Ga60P45Pd14", "electron_barrier_eV": 0.76, "hole_barrier_eV": 1.5, "interface_energy_J_per_m2": 0.51, "k_mesh": [4, 4, 1], "largest_force_eV_per_angstrom": 0.071, "relaxation_settled": true, "thickest_mixed_layer_angstrom": 0.0, "contact_atoms": 74, "contact_atoms_over_3.6_angstrom_from_the_semiconductors": 60, "structure_from_the_learned_potential": {"lattice_angstrom": [[3.869, 7.738, 0.0], [-7.738, 3.869, 0.0], [-0.806, -4.315, 40.636]], "species": ["Pd", "Pd", "Pd", "Pd", "Ga", "Ga", "Ga", "Pd", "Ga", "Ga", "Ga", "Ga", "Ga", "Ga", "Ga", "Ga", "Ga", "P", "P", "P", "P", "P", "Al", "Al", "Al", "Al", "Al", "P", "P", "P", "P", "P", "Al", "Al", "Al", "Al", "Al", "P", "P", "P", "P", "P", "Al", "Al", "Al", "Al", "Al", "P", "P", "P", "P", "P", "Al", "Al", "Al", "Al", "Al", "P", "P", "P", "P", "P", "Al", "Al", "Al", "Al", "Al", "P", "P", "P", "P", "P", "Al", "Al", "Al", "Al", "Al", "P", "P", "P", "P", "P", "Al", "Al", "Al", "Al", "Al", "P", "P", "P", "P", "P", "Al", "Al", "Al", "Al", "Al", "P", "P", "P", "P", "P", "Ga", "Ga", "Ga", "Ga", "Ga", "Ga", "Ga", "Pd", "Ga", "Pd", "Ga", "Ga", "Pd", "Ga", "Ga", "Ga", "Pd", "Ga", "Ga", "Ga", "Pd", "Ga", "Ga", "Ga", "Ga", "Ga", "Ga", "Ga", "Ga", "Ga", "Ga", "Ga", "Ga", "Pd", "Pd", "Pd", "Pd", "Ga", "Ga", "Ga", "Ga", "Ga", "Ga", "Ga", "Ga", "Ga", "Ga", "Ga", "Ga", "Ga", "Ga", "Ga", "Ga", "Ga", "Ga", "Ga", "Ga"], "cartesian_positions_angstrom": [[-1.835, 5.665, -15.086], [-3.815, 1.852, -14.986], [1.984, 3.677, -15.419], [-0.366, -0.165, -14.15], [-4.938, 9.086, -13.46], [0.235, 4.884, -13.857], [-1.462, 7.767, -13.704], [-5.352, 4.071, -13.578], [-4.051, 6.326, -13.903], [0.646, 2.128, -13.9], [1.322, 8.204, -13.286], [-2.614, 3.693, -13.556], [-7.194, 3.839, -11.789], [-0.455, 3.753, -11.715], [-0.368, 7.711, -11.443], [-3.409, 7.779, -11.706], [-4.044, 3.916, -11.477], [-3.767, 9.705, -10.325], [-0.008, 1.865, -10.352], [-0.068, 5.704, -10.267], [-3.905, 1.945, -10.182], [-3.826, 5.891, -10.23], [1.958, 5.787, -8.998], [-5.82, 5.874, -8.934], [-1.906, 1.879, -8.909], [-1.949, 9.698, -8.813], [-1.932, 5.782, -8.822], [1.938, 7.688, -7.564], [1.935, 3.908, -7.551], [-5.814, 3.935, -7.534], [-1.934, 7.738, -7.493], [-1.933, 3.818, -7.526], [0.014, 7.736, -6.152], [-3.874, 3.869, -6.154], [-3.878, 7.738, -6.148], [-0.007, 0.002, -6.158], [0.003, 3.873, -6.156], [0.0, 9.673, -4.788], [-3.869, 5.804, -4.788], [-3.869, 9.673, -4.788], [0.0, 1.935, -4.788], [0.0, 5.804, -4.788], [1.935, 5.804, -3.42], [-1.935, 1.935, -3.42], [-1.935, 5.804, -3.42], [-1.935, 9.673, -3.42], [-5.804, 5.804, -3.42], [1.935, 7.738, -2.052], [-1.935, 3.869, -2.052], [-1.935, 7.738, -2.052], [-5.804, 3.869, -2.052], [1.935, 3.869, -2.052], [-3.869, 7.738, -0.684], [0.0, 0.0, -0.684], [0.0, 3.869, -0.684], [0.0, 7.738, -0.684], [-3.869, 3.869, -0.684], [-3.869, 9.673, 0.684], [0.0, 1.935, 0.684], [0.0, 5.804, 0.684], [-3.869, 1.935, 0.684], [-3.869, 5.804, 0.684], [-1.935, 5.804, 2.052], [-1.935, 9.673, 2.052], [-5.804, 5.804, 2.052], [1.935, 5.804, 2.052], [-1.935, 1.935, 2.052], [-1.935, 7.738, 3.42], [-5.804, 3.869, 3.42], [1.935, 3.869, 3.42], [1.935, 7.738, 3.42], [-1.935, 3.869, 3.42], [0.0, 3.869, 4.788], [0.0, 7.738, 4.788], [-3.869, 3.869, 4.788], [-3.869, 7.738, 4.788], [0.0, 0.0, 4.788], [0.005, 5.803, 6.164], [-3.87, 1.932, 6.168], [-3.862, 5.801, 6.151], [-3.864, 9.675, 6.159], [-0.018, 1.936, 6.16], [-5.807, 5.81, 7.494], [1.945, 5.815, 7.529], [-1.932, 5.79, 7.527], [-1.936, 9.666, 7.535], [-1.944, 1.933, 7.551], [-5.837, 3.892, 8.879], [-5.768, 7.732, 8.87], [-1.922, 7.719, 8.909], [-1.949, 3.871, 8.927], [1.935, 7.733, 8.945], [-3.93, 3.884, 10.252], [0.048, 3.878, 10.223], [-3.855, 7.713, 10.264], [-7.726, 3.874, 10.3], [-0.009, 7.72, 10.305], [-0.085, 9.703, 11.619], [-3.82, 9.647, 11.634], [-0.001, 1.974, 11.64], [0.033, 5.759, 11.647], [-3.922, 5.799, 11.699], [-2.0, 2.452, 12.828], [-1.884, 4.99, 12.852], [-1.922, 9.418, 13.098], [2.012, 5.715, 13.041], [-5.894, 5.937, 13.136], [-3.232, 7.135, 13.934], [1.762, 7.972, 14.237], [-0.808, 7.381, 14.688], [-6.774, 3.841, 14.573], [-5.452, 7.771, 14.832], [0.163, 5.032, 15.099], [-2.163, 2.582, 15.477], [-2.292, 5.07, 15.39], [-1.468, 9.565, 15.716], [-4.762, 5.446, 15.716], [-4.38, 9.682, 16.188], [-0.702, 0.665, 16.442], [0.886, 7.034, 16.654], [-2.301, 7.289, 16.775], [0.55, 2.847, 16.614], [-4.023, 3.464, 17.097], [-6.513, 3.475, 17.647], [-0.848, 5.123, 17.715], [-2.659, 1.477, 17.947], [-4.75, 7.447, 17.652], [-0.357, 1.296, 19.161], [-2.206, 7.129, 19.325], [0.942, 6.854, 19.328], [-4.774, 5.0, 19.162], [-2.515, 3.75, 19.402], [-4.504, 9.634, 19.162], [-1.076, 9.461, 19.194], [0.785, 3.57, 19.276], [-6.572, 3.407, 20.283], [-0.73, 5.298, 20.415], [-2.653, 1.426, 20.59], [-4.599, 7.266, 20.341], [-2.866, 8.796, 21.447], [-0.848, 2.967, 21.678], [-6.347, 5.738, 21.507], [-0.596, 7.616, 21.698], [2.671, 7.304, 21.54], [-3.099, 5.515, 21.587], [-4.239, 3.251, 21.554], [1.551, 5.02, 21.769], [-2.72, 1.534, 23.074], [-4.585, 7.129, 23.079], [-6.591, 3.416, 22.814], [-0.956, 5.262, 23.09], [-4.126, 3.438, 24.383], [1.618, 4.924, 24.686], [-2.838, 8.602, 24.23], [-0.807, 2.933, 24.495], [-6.259, 5.741, 24.533], [-0.586, 7.549, 24.503], [2.62, 7.22, 24.277], [-3.274, 5.586, 25.493]]}, "structure_relaxed_in_r2scan": {"lattice_angstrom": [[3.869, 7.738, 0.0], [-7.738, 3.869, 0.0], [-0.863, -4.236, 40.652]], "species": ["Pd", "Pd", "Pd", "Pd", "Ga", "Ga", "Ga", "Pd", "Ga", "Ga", "Ga", "Ga", "Ga", "Ga", "Ga", "Ga", "Ga", "P", "P", "P", "P", "P", "Al", "Al", "Al", "Al", "Al", "P", "P", "P", "P", "P", "Al", "Al", "Al", "Al", "Al", "P", "P", "P", "P", "P", "Al", "Al", "Al", "Al", "Al", "P", "P", "P", "P", "P", "Al", "Al", "Al", "Al", "Al", "P", "P", "P", "P", "P", "Al", "Al", "Al", "Al", "Al", "P", "P", "P", "P", "P", "Al", "Al", "Al", "Al", "Al", "P", "P", "P", "P", "P", "Al", "Al", "Al", "Al", "Al", "P", "P", "P", "P", "P", "Al", "Al", "Al", "Al", "Al", "P", "P", "P", "P", "P", "Ga", "Ga", "Ga", "Ga", "Ga", "Ga", "Ga", "Pd", "Ga", "Pd", "Ga", "Ga", "Pd", "Ga", "Ga", "Ga", "Pd", "Ga", "Ga", "Ga", "Pd", "Ga", "Ga", "Ga", "Ga", "Ga", "Ga", "Ga", "Ga", "Ga", "Ga", "Ga", "Ga", "Pd", "Pd", "Pd", "Pd", "Ga", "Ga", "Ga", "Ga", "Ga", "Ga", "Ga", "Ga", "Ga", "Ga", "Ga", "Ga", "Ga", "Ga", "Ga", "Ga", "Ga", "Ga", "Ga", "Ga"], "cartesian_positions_angstrom": [[-1.785, 5.646, -15.101], [-3.832, 1.802, -14.987], [2.022, 3.592, -15.46], [-0.356, -0.211, -14.125], [-4.966, 9.06, -13.47], [0.261, 4.839, -13.854], [-1.471, 7.746, -13.676], [-5.35, 4.162, -13.675], [-4.006, 6.332, -13.932], [0.552, 2.137, -13.942], [1.346, 8.226, -13.257], [-2.59, 3.678, -13.538], [-7.165, 3.853, -11.778], [-0.479, 3.797, -11.698], [-0.322, 7.71, -11.435], [-3.452, 7.775, -11.686], [-4.108, 3.903, -11.508], [-3.764, 9.712, -10.319], [-0.008, 1.883, -10.364], [-0.079, 5.712, -10.244], [-3.915, 1.943, -10.182], [-3.833, 5.88, -10.239], [1.957, 5.792, -8.992], [-5.825, 5.883, -8.941], [-1.911, 1.888, -8.924], [-1.951, 9.699, -8.81], [-1.949, 5.789, -8.819], [1.938, 7.699, -7.561], [1.935, 3.908, -7.545], [-5.809, 3.942, -7.532], [-1.938, 7.742, -7.484], [-1.936, 3.819, -7.524], [0.014, 7.735, -6.157], [-3.874, 3.869, -6.159], [-3.88, 7.739, -6.15], [-0.004, 0.003, -6.166], [0.001, 3.872, -6.162], [0.0, 9.673, -4.788], [-3.869, 5.804, -4.788], [-3.869, 9.673, -4.788], [0.0, 1.935, -4.788], [0.0, 5.804, -4.788], [1.935, 5.804, -3.42], [-1.935, 1.935, -3.42], [-1.935, 5.804, -3.42], [-1.935, 9.673, -3.42], [-5.804, 5.804, -3.42], [1.935, 7.738, -2.052], [-1.935, 3.869, -2.052], [-1.935, 7.738, -2.052], [-5.804, 3.869, -2.052], [1.935, 3.869, -2.052], [-3.869, 7.738, -0.684], [0.0, 0.0, -0.684], [0.0, 3.869, -0.684], [0.0, 7.738, -0.684], [-3.869, 3.869, -0.684], [-3.869, 9.673, 0.684], [0.0, 1.935, 0.684], [0.0, 5.804, 0.684], [-3.869, 1.935, 0.684], [-3.869, 5.804, 0.684], [-1.935, 5.804, 2.052], [-1.935, 9.673, 2.052], [-5.804, 5.804, 2.052], [1.935, 5.804, 2.052], [-1.935, 1.935, 2.052], [-1.935, 7.738, 3.42], [-5.804, 3.869, 3.42], [1.935, 3.869, 3.42], [1.935, 7.738, 3.42], [-1.935, 3.869, 3.42], [0.0, 3.869, 4.788], [0.0, 7.738, 4.788], [-3.869, 3.869, 4.788], [-3.869, 7.738, 4.788], [0.0, 0.0, 4.788], [0.009, 5.803, 6.162], [-3.871, 1.931, 6.166], [-3.861, 5.799, 6.148], [-3.864, 9.675, 6.158], [-0.019, 1.936, 6.157], [-5.807, 5.804, 7.494], [1.946, 5.814, 7.535], [-1.93, 5.788, 7.526], [-1.937, 9.662, 7.54], [-1.945, 1.927, 7.552], [-5.835, 3.888, 8.875], [-5.766, 7.725, 8.862], [-1.926, 7.711, 8.905], [-1.948, 3.866, 8.917], [1.937, 7.733, 8.941], [-3.924, 3.878, 10.248], [0.048, 3.86, 10.215], [-3.858, 7.71, 10.27], [-7.724, 3.87, 10.31], [-0.011, 7.706, 10.304], [-0.089, 9.696, 11.597], [-3.815, 9.639, 11.637], [0.006, 1.969, 11.652], [0.046, 5.734, 11.623], [-3.928, 5.791, 11.7], [-2.015, 2.451, 12.83], [-1.878, 5.0, 12.848], [-1.909, 9.408, 13.09], [2.013, 5.732, 13.039], [-5.886, 5.876, 13.154], [-3.227, 7.168, 13.947], [1.766, 7.962, 14.253], [-0.834, 7.448, 14.673], [-6.822, 3.818, 14.543], [-5.445, 7.768, 14.875], [0.178, 5.098, 15.062], [-2.142, 2.59, 15.495], [-2.271, 5.087, 15.377], [-1.429, 9.616, 15.711], [-4.736, 5.448, 15.694], [-4.322, 9.683, 16.174], [-0.676, 0.672, 16.462], [0.909, 7.061, 16.641], [-2.306, 7.325, 16.766], [0.505, 2.88, 16.603], [-3.985, 3.515, 17.12], [-6.466, 3.494, 17.645], [-0.896, 5.079, 17.716], [-2.67, 1.495, 17.96], [-4.784, 7.416, 17.669], [-0.37, 1.295, 19.134], [-2.218, 7.126, 19.331], [0.949, 6.855, 19.312], [-4.745, 4.987, 19.187], [-2.513, 3.745, 19.43], [-4.507, 9.648, 19.073], [-1.085, 9.434, 19.176], [0.745, 3.555, 19.274], [-6.574, 3.41, 20.268], [-0.739, 5.334, 20.435], [-2.677, 1.416, 20.617], [-4.61, 7.269, 20.308], [-2.897, 8.795, 21.438], [-0.866, 2.973, 21.696], [-6.372, 5.756, 21.493], [-0.632, 7.646, 21.776], [2.679, 7.268, 21.515], [-3.096, 5.521, 21.593], [-4.225, 3.264, 21.57], [1.58, 5.007, 21.791], [-2.67, 1.48, 23.081], [-4.553, 7.093, 23.084], [-6.578, 3.414, 22.786], [-0.862, 5.249, 23.086], [-4.137, 3.449, 24.31], [1.562, 4.942, 24.718], [-2.86, 8.556, 24.276], [-0.8, 2.942, 24.533], [-6.24, 5.745, 24.527], [-0.563, 7.558, 24.56], [2.626, 7.218, 24.29], [-3.352, 5.597, 25.529]]}}], "notes_on_the_results": {"notes": ["in cell 1 the two interfaces together are rich in the semiconductor's anions, as the search could choose among a face's endings and add atoms; a real contact with fewer to draw on could have another barrier", "the search could add or remove atoms at the chemical potentials given, as if from a reservoir, and the interface energy includes what that gained; had the two crystals been their only source, with pure elements left over, the same cells would give 1.05 J/m², or less if those elements reacted in turn"]}, "run_times": ["structure search with the learned potential PET-MAD (159 atoms): 885 s on 16 vCPUs (AMD EPYC).", "r²SCAN relaxation in our DFT code (159 atoms): 188 s on 16 vCPUs (Intel Xeon).", "r²SCAN single point in our DFT code (159 atoms): 1,850 s on 16 vCPUs (Intel Xeon)."]}